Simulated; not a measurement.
{"formula": "Fe3(PO4)2", "space_group": "P2_1/c", "property": "refractive index and optical absorption", "method": {"name": "r²SCAN+U by independent particles, moved to HSE06's gap, without excitons, local fields, phonons or spin–orbit coupling", "program": "dft", "known_error": "We have no test on magnets, and in our tests on 54 other crystals with direct gaps over 1.2 eV, it missed the refractive index measured below the gap by 3% on average."}, "notes": ["In a magnet one shift for all transitions is crude, and those within an ion's own shell, which colour many such crystals, are missing.", "The onsets share the error of HSE06's gap. In our tests on 44 magnetic insulators of 3d metals, HSE06 missed the measured gap, mostly an edge of absorption, by 0.7 eV on average, and was usually too wide.", "The remaining notes are on the crystal's structure and ground state.", "In our tests on oxides, the gap in r²SCAN with a U missed measured ones by 0.5 eV on average, and was about as often too wide as too narrow.", "r²SCAN+U can choose the wrong magnetic order, or give one to a crystal that really has none."], "caution": "The crystal's structure or ground state is in some doubt; see the notes after the results.", "values": {"refractive_index_at_long_wavelengths": 1.74, "electronic_permittivity": 3.02, "refractive_index_at_589_nm": 1.76, "refractive_index_at_589_nm_by_polarisation": {"at 40° from a": 1.74, "along b": 1.77, "at 39° from c": 1.77}, "birefringence_at_long_wavelengths": 0.034, "birefringence_at_589_nm": 0.035, "abbe_number": 48, "onset_of_direct_absorption_at_1_per_μm_eV": 3.97, "onset_above_band_gap_eV": 0.04, "onset_of_direct_absorption_at_10_per_μm_eV": 6.09, "direct_absorption_at_589_nm_per_μm": 0, "efficiency_of_an_ideal_solar_cell_0.5_μm_thick_by_direct_absorption_percent": 0.0}, "measured": ["Measured: refractive index 1.73 (sarcopside, at 589 nm, greatest principal value, natural mineral).", "Measured: refractive index 1.728 (sarcopside, at 589 nm, middle principal value, natural mineral).", "Measured: refractive index 1.675 (sarcopside, at 589 nm, least principal value, natural mineral)."], "structure": {"cell": {"a": 6.053, "b": 4.806, "c": 10.444, "beta": 90.87}, "sites": [["Fe", "2a", 0, 0, 0], ["Fe", "4e", 0.2645, 0.0168, 0.7174], ["P", "4e", 0.2382, 0.5655, 0.8992], ["O", "4e", 0.0287, 0.7105, 0.8374], ["O", "4e", 0.2204, 0.2473, 0.8968], ["O", "4e", 0.2478, 0.6817, 0.0362], ["O", "4e", 0.4282, 0.6723, 0.8166]], "relaxed_in": "r²SCAN+U (U = 2.5 eV on Fe)", "starting_structure": "a measured one from the Crystallography Open Database"}, "ground_state": {"method": "r²SCAN+U", "program": "dft", "energy_above_hull_meV_per_atom": 0, "magnetic_order": "ferrimagnetic", "kind_of_order_is_decided_in_this_method": false}, "notes_on_the_results": {"notes": ["Every transition is moved up by 0.69 eV, which makes the least direct gap 3.93 eV, as in HSE06. That is also its band gap.", "The transition across r²SCAN+U's least direct gap, at Γ, is weak: its Kane energy 2|p|²/m is 0.01 eV, as a mean over polarisations. That is summed over the 3 transitions within about 0.03 eV of the lowest. The first transition at that point whose mean Kane energy is 1 eV or more lies 2.78 eV higher.", "Some polarisation reaches 1 per μm at 3.94 eV, and at 4.50 eV all of them do, a spread of 0.55 eV.", "The remaining notes are on the crystal's structure and ground state.", "The magnetic order is undecided, since the lowest states are too close to rank with confidence."]}, "run_times": {"this_property": ["HSE06 single point (26 atoms, 18 k-points, spin-polarised): 7.5 min on 16 vCPUs (Intel Xeon).", "r²SCAN+U single point with independent-particle optics, 2 runs (26 atoms, 120 k-points, spin-polarised): 3.9 min (1 k-point for the optics, 69 empty bands) and 14 min (100 empty bands) on 16 vCPUs.", "Together these used 6.7 vCPU-hours."]}}